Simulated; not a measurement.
{"formula": "Mg30MnCrO32", "space_group": "P4/mmm", "property": "band gap", "method": {"name": "HSE06, without phonons or spin–orbit coupling", "program": "dft", "known_error": "In our tests on 44 magnetic insulators of 3d metals, HSE06 missed the measured gap, mostly an edge of absorption, by 0.7 eV on average, and was usually too wide."}, "notes": ["Whether the gap is direct is left open, since the calculated cell is nearly 32 copies of a smaller one, whose bands it folds together.", "Excitations within a partly filled d shell can absorb light far below this gap.", "The remaining notes are on the crystal's structure and ground state.", "r²SCAN+U can choose the wrong magnetic order, or give one to a crystal that really has none."], "caution": "The crystal's structure or ground state is in some doubt; see the notes after the results.", "values": {"band_gap_eV": 2.72, "gap_type": null, "least_direct_gap_eV": null, "sizes_of_the_largest_moments_within_atomic_spheres_μB": {"Mn": 4.21, "Cr": 3.18}}, "structure": {"cell": {"a": 8.416, "c": 8.495}, "sites": [["Mg", "1a", 0, 0, 0], ["Mg", "1c", 0.5, 0.5, 0], ["Mg", "2e", 0, 0.5, 0.5], ["Mg", "2f", 0, 0.5, 0], ["Mg", "4j", 0.25, 0.25, 0], ["Mg", "4k", 0.2505, 0.2505, 0.5], ["Mg", "8s", 0.2512, 0, 0.2488], ["Mg", "8t", 0.2509, 0.5, 0.2478], ["Mn", "1b", 0, 0, 0.5], ["Cr", "1d", 0.5, 0.5, 0.5], ["O", "2g", 0, 0, 0.2436], ["O", "2h", 0.5, 0.5, 0.2343], ["O", "4i", 0, 0.5, 0.25], ["O", "4l", 0.2504, 0, 0], ["O", "4m", 0.2567, 0, 0.5], ["O", "4n", 0.2473, 0.5, 0], ["O", "4o", 0.2507, 0.5, 0.5], ["O", "8r", 0.2499, 0.2499, 0.2506]], "relaxed_in": "r²SCAN+U (U = 1.7 eV on Mn and 1 eV on Cr)", "starting_structure": "a calculated one from the Materials Project"}, "ground_state": {"method": "r²SCAN+U", "program": "dft", "energy_above_hull_meV_per_atom": 24, "band_gap_eV": 1.58, "magnetic_order": "ferromagnetic", "kind_of_order_is_decided_in_this_method": false}, "notes_on_the_results": {"notes": ["The remaining notes are on the crystal's structure and ground state.", "The lowest calculated mixture of competing phases rests on the fitted energy of Mn, with which that metal's compounds are usually off by 0.1 eV for each of its atoms, and seldom by over 0.3. Alloys and other metal-rich compounds of Mn are left out in r²SCAN+U, and one of them might lower the mixture.", "The magnetic order is undecided, since the lowest states are too close to rank with confidence."]}, "run_times": {"this_property": ["HSE06 single point with band energies (64 atoms, 8 k-points, bands at 3 k-points, spin-polarised): 2.1 min on 32 vCPUs (Intel Xeon)."]}}